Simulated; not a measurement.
{"material": "Fm-3m Co(100) on Fm-3m Ir(100)", "family": "joints between two conductors", "design": {"substrate": "Ir", "film": "Co Fm-3m", "fit": 1}, "method": "One abrupt interface between two stoichiometric slabs in vacuum, at 0 K, with the film strained to the substrate. Indices are on the axes of each space group's standard setting. Each crystal was relaxed beforehand in r²SCAN+rVV10 in VASP. The learned potential PET-MAD ranked its faces and endings, and with D3 chose the arrangement, and but for magnetic metals and some other magnets set the film's thinning and inner displacements and each slab's far face, which DFT holds as they are. r²SCAN+rVV10 in our DFT code (PAW, 480 eV, dipole correction) relaxed up to 6 Å on each side of the interface, and the same atoms of each slab alone, for up to three pairs of endings. The values are those of the pair with the highest work of separation less the cost of its two cuts, which is the potential's less what the bare slabs gain in DFT.", "check_against_measurements": {"summary": "The works were compared with published values for 30 pairs. The 6 pairs of solid elements, whose values rest on estimated surface energies, were 0.27 J/m² off (root mean square), but the 24 of a metal on a carbide, nitride or boride, mostly measured as liquid drops and then raised by 28% (the median by which the solid metals' calculated surface energies exceed their liquids' measured surface tensions), were 1.3 J/m² too high on average, and their differences hardly beat predicting none (1.15 against 1.26 J/m²). The work functions of 41 faces, nearly all of elements, were 0.31 eV off, and 0.11 eV too low on average. Works between other compounds, and the distance, are unchecked. About a fifth of the library was added after this comparison: most of its magnets, ordered alloys and semimetals, every crystal of over 24 atoms, and those with Pr, Nd or a noble gas.", "properties": {"work of separation": {"bar": "missed, with an error in a change of 1.18 J/m², against a bar of 0.45 and 1.44 for predicting no change", "least_change_taken_as_resolved": "1.45 J/m²"}, "contact potential": {"bar": "missed, with an error in a change of 0.41 eV, against a bar of 0.30 and 0.82 for predicting no change", "least_change_taken_as_resolved": "0.45 eV"}}}, "warnings": ["Nothing tests how far the two crystals would react in time, or whether this interface could be grown. Other faces, endings or oxygen contents can give very different values."], "substrate": {"formula": "Ir", "space_group": "Fm-3m", "lattice_lengths_A": [3.833, 3.833, 3.833], "face": "(100)", "cells_in_the_ending": 1, "outer_planes_before_relaxing": "Ir, Ir at 1.9 Å", "bare_work_function_eV": 5.73}, "film": {"formula": "Co", "space_group": "Fm-3m", "lattice_lengths_A": [3.502, 3.502, 3.502], "face": "(100)", "cells_in_the_ending": 1, "outer_planes_before_relaxing": "Co, Co at 1.8 Å", "note": "The lattice lengths are the unstrained crystal's, and the bare levels the strained film's.", "bare_work_function_eV": 4.53}, "fit": "5 cells of Co(100) on 4 of Ir(100), with [031] along [011], in 29.4 Å² and 63 atoms; the film is strained by −2.1% and −2.1% in the plane and +2.3% along its normal", "values": {"work_of_separation_J_per_m2": 5.08, "shortest_distance_across_A": 2.35, "contact_potential_eV": -1.2}, "standard_errors": {}, "definitions": {"work_of_separation_J_per_m2": "The energy to part the interface into two relaxed slabs, with the film still strained.", "shortest_distance_across_A": "The shortest distance between an atom of the substrate and one of the film.", "contact_potential_eV": "The film's work function less the substrate's, on the bare faces that join."}, "search": ["the learned potential PET-MAD, with D3's dispersion, relaxed 32 placings, and has a work of separation of 5.41 J/m² for this one", "the potential has no spin, and was given Ni in place of Co", "in the search, ferromagnetic Co kept its bulk's structure throughout"], "other_endings": [], "bonding": "shortest distance across 2.35 Å (Co–Ir, the film's atom first); contacts within 1.17 times their covalent radii and 0.7 Å of both atoms' shortest: Co–Ir 30.6 per nm² at 2.35–2.65 Å", "structure": {"cell_A": [[5.42, 0.0, 0.0], [0.0, 5.42, 0.0], [0.0, 0.0, 38.4]], "symbols": "Ir Ir Ir Ir Ir Ir Ir Ir Ir Ir Ir Ir Ir Ir Ir Ir Ir Ir Ir Ir Ir Ir Ir Ir Ir Ir Ir Ir Co Co Co Co Co Co Co Co Co Co Co Co Co Co Co Co Co Co Co Co Co Co Co Co Co Co Co Co Co Co Co Co Co Co Co", "substrate_atoms": 28, "positions_from_the_learned_potential_A": [[0.01, 5.41, 7.07], [1.36, 1.35, 8.89], [0.0, 5.42, 10.82], [1.36, 1.36, 12.75], [0.0, 0.0, 14.67], [1.32, 1.37, 16.6], [0.0, 0.0, 18.47], [0.01, 2.7, 7.07], [1.36, 4.06, 8.89], [0.0, 2.71, 10.82], [1.36, 4.07, 12.75], [0.0, 2.71, 14.66], [1.35, 4.04, 16.6], [5.42, 2.71, 18.65], [2.72, 5.41, 7.07], [4.07, 1.35, 8.89], [2.71, 5.42, 10.82], [4.07, 1.36, 12.75], [2.71, 0.0, 14.67], [4.07, 1.39, 16.6], [2.71, 0.0, 18.35], [2.72, 2.7, 7.07], [4.07, 4.06, 8.89], [2.71, 2.71, 10.82], [4.07, 4.07, 12.75], [2.71, 2.71, 14.67], [4.1, 4.06, 16.6], [2.71, 2.71, 18.47], [1.62, 2.18, 31.33], [1.08, 0.55, 29.54], [1.62, 2.18, 27.75], [1.08, 0.55, 25.96], [1.62, 2.18, 24.16], [1.08, 0.55, 22.37], [1.62, 2.18, 20.58], [2.7, 0.01, 31.33], [2.16, 3.8, 29.54], [2.7, 0.01, 27.75], [2.16, 3.8, 25.96], [2.7, 0.01, 24.16], [2.16, 3.8, 22.37], [2.7, 0.01, 20.58], [4.87, 1.09, 31.33], [4.33, 4.89, 29.54], [4.87, 1.09, 27.75], [4.33, 4.89, 25.96], [4.87, 1.09, 24.16], [4.33, 4.89, 22.37], [4.87, 1.09, 20.58], [0.54, 4.34, 31.33], [5.41, 2.72, 29.54], [0.54, 4.34, 27.75], [5.41, 2.72, 25.96], [0.54, 4.34, 24.16], [5.41, 2.72, 22.37], [0.54, 4.34, 20.58], [3.79, 3.26, 31.33], [3.25, 1.63, 29.54], [3.79, 3.26, 27.75], [3.25, 1.63, 25.96], [3.79, 3.26, 24.16], [3.25, 1.63, 22.37], [3.79, 3.26, 20.58]], "relaxed_positions_A": [[0.01, 5.41, 7.07], [1.36, 1.35, 8.89], [0.0, 5.42, 10.82], [1.36, 1.36, 12.75], [-0.0, -0.0, 14.66], [1.34, 1.34, 16.59], [-0.0, -0.0, 18.44], [0.01, 2.7, 7.07], [1.36, 4.06, 8.89], [0.0, 2.71, 10.82], [1.36, 4.07, 12.75], [0.0, 2.71, 14.67], [1.36, 4.05, 16.59], [5.42, 2.71, 18.56], [2.72, 5.41, 7.07], [4.07, 1.35, 8.89], [2.71, 5.42, 10.82], [4.07, 1.36, 12.75], [2.71, -0.0, 14.67], [4.06, 1.37, 16.59], [2.71, -0.0, 18.43], [2.72, 2.7, 7.07], [4.07, 4.06, 8.89], [2.71, 2.71, 10.82], [4.07, 4.07, 12.75], [2.71, 2.71, 14.66], [4.08, 4.07, 16.59], [2.71, 2.71, 18.44], [1.62, 2.18, 31.35], [1.08, 0.55, 29.55], [1.62, 2.18, 27.76], [1.08, 0.55, 25.97], [1.61, 2.17, 24.17], [1.05, 0.55, 22.4], [1.6, 2.11, 20.57], [2.7, 0.01, 31.35], [2.16, 3.8, 29.55], [2.7, 0.01, 27.76], [2.16, 3.8, 25.97], [2.7, 0.01, 24.17], [2.16, 3.78, 22.4], [2.7, 0.01, 20.78], [4.87, 1.09, 31.35], [4.33, 4.89, 29.55], [4.87, 1.09, 27.76], [4.33, 4.89, 25.97], [4.87, 1.09, 24.17], [4.35, 4.88, 22.4], [4.81, 1.11, 20.56], [0.53, 4.34, 31.35], [5.41, 2.72, 29.55], [0.53, 4.34, 27.76], [5.41, 2.72, 25.97], [0.54, 4.34, 24.17], [5.41, 2.72, 22.36], [0.6, 4.33, 20.57], [3.79, 3.26, 31.35], [3.24, 1.63, 29.55], [3.79, 3.26, 27.76], [3.24, 1.63, 25.97], [3.79, 3.26, 24.17], [3.25, 1.66, 22.4], [3.8, 3.32, 20.56]], "largest_force_eV_per_A": 0.069}, "run_times": ["structure search with the learned potential PET-MAD and D3 (63 atoms): 137 s on 16 vCPUs (AMD EPYC).", "r²SCAN+rVV10 relaxation of a slab in our DFT code, 3 runs (28 to 63 atoms): 52 to 814 s each on 16 vCPUs (AMD EPYC).", "r²SCAN+rVV10 single point of a slab in our DFT code, 3 runs (28 to 63 atoms): 32 to 309 s each on 16 vCPUs (AMD EPYC)."]}